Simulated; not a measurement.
{"formula": "C16H6O10Ti2", "space_group": "I4_122", "property": "electric field gradients and quadrupole couplings", "method": {"name": "r²SCAN+rVV10", "program": "dft", "known_error": "In our tests on 74 crystals, 83 quadrupole couplings of various elements lay typically 10% from the measured ones, and within 25% four times in five, though small ones can be far off."}, "notes": ["The gradients are for atoms at rest. Vzz is the tensor's principal value of largest size. A coupling is the size of eQVzz/h, for the isotope's tabulated quadrupole moment Q (Stone, IAEA, INDC(NDS)-0833, 2021). A site's number counts its element's sites in the structure's order.", "Our tests had no ²H. Where water or a CH₃, NH₃ or NH₄ group turns, a measured coupling is an average, and can be far smaller.", "The remaining notes are on the crystal's structure and ground state.", "The gap in r²SCAN+rVV10 is typically 20 to 30% too narrow, by our tests."], "caution": "Some of these results are doubtful; see the notes after them.", "values": {"sites": {"Ti": {"Vzz_1e21_V_per_m2": -6.25, "asymmetry": 0.2, "Vzz_axis": "at 36° to its shortest bond (to O)", "isotope": "49Ti", "quadrupole_coupling_size_MHz": 37.3, "highest_NQR_line_MHz": 7.97}, "H1": {"Vzz_1e21_V_per_m2": 2.88, "asymmetry": 0.04, "isotope": "2H", "quadrupole_coupling_size_MHz": 0.199, "highest_NQR_line_MHz": 0.151}, "H2": {"Vzz_1e21_V_per_m2": 2.84, "asymmetry": 0.05, "isotope": "2H", "quadrupole_coupling_size_MHz": 0.197, "highest_NQR_line_MHz": 0.15}, "C1": {"Vzz_1e21_V_per_m2": 3.59, "asymmetry": 0.08}, "C2": {"Vzz_1e21_V_per_m2": 2.63, "asymmetry": 0.34}, "C3": {"Vzz_1e21_V_per_m2": 3.44, "asymmetry": 0.03}, "C4": {"Vzz_1e21_V_per_m2": 2.25, "asymmetry": 0.6}, "C5": {"Vzz_1e21_V_per_m2": 3.78, "asymmetry": 0.59}, "O1": {"Vzz_1e21_V_per_m2": 0.78, "asymmetry": 0.83, "isotope": "17O", "quadrupole_coupling_size_MHz": 0.483, "highest_NQR_line_MHz": 0.131}, "O2": {"Vzz_1e21_V_per_m2": -11.8, "asymmetry": 0.87, "isotope": "17O", "quadrupole_coupling_size_MHz": 7.33, "highest_NQR_line_MHz": 1.98}, "O3": {"Vzz_1e21_V_per_m2": -12.2, "asymmetry": 0.67, "isotope": "17O", "quadrupole_coupling_size_MHz": 7.55, "highest_NQR_line_MHz": 2.11}}}, "structure": {"cell": {"a": 15.1, "c": 11.96}, "sites": [["Ti", "8e", 0.1974, 0.8026, 0], ["H", "8c", 0, 0, 0.113], ["H", "16g", 0.0689, 0.6246, 0.8282], ["C", "8c", 0, 0, 0.2034], ["C", "8c", 0, 0, 0.4385], ["C", "16g", 0.0391, 0.569, 0.8711], ["C", "16g", 0.0409, 0.5679, 0.9875], ["C", "16g", 0.0897, 0.6392, 0.0467], ["O", "8f", 0.7569, 0.25, 0.125], ["O", "16g", 0.1025, 0.7108, 0.9933], ["O", "16g", 0.1163, 0.6237, 0.1441]], "relaxed_in": "r²SCAN+rVV10", "starting_structure": "a measured one from the Crystallography Open Database"}, "ground_state": {"method": "r²SCAN+rVV10", "program": "dft", "energy_above_hull_meV_per_atom": 183, "magnetic_order": "none"}, "notes_on_the_results": {"notes": ["Where the asymmetry is near 1, Vzz's sign and axis say little."]}, "run_times": {"this_property": ["r²SCAN+rVV10 single point with electric field gradients (68 atoms, 32 k-points): 31 s on 16 vCPUs (AMD EPYC)."]}}